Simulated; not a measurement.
{"formula": "K3ScU2O9", "space_group": "P-3m1", "property": "Bader charges", "method": {"name": "r²SCAN, with Bader's analysis of the density", "program": "our DFT code", "known_error": "In our tests on over 100 crystals, our DFT code's and VASP's mean charges of an element differed by 0.01 e in the median, and by about 0.3 e at most, in perchlorates, where our DFT code's match a calculation with all the electrons."}, "notes": ["A Bader charge is not an oxidation state: in a salt it's usually smaller, and in an alloy it also counts how the atoms share the space.", "Our own script averages the atoms' charges, and gives any maximum of the density on a bond between two like atoms of a non-metal or metalloid to those atoms.", "The values leave out spin–orbit coupling.", "The remaining notes are on the crystal's structure and ground state.", "Where empty 5f levels set the gap, that in r²SCAN can be far narrower than a hybrid functional's, and we haven't tested it against measurement.", "With spin–orbit coupling a gap in r²SCAN is usually too narrow, so it needn't be nearer the real one than the gap without."], "values": {"mean_charges_e": {"K": 0.85, "Sc": 2.14, "U": 2.98, "O": -1.18}, "mean_basin_volumes_Å3": {"K": 17.5, "Sc": 8.6, "U": 14.1, "O": 14.7}}, "structure": {"cell": {"a": 5.933, "c": 7.28}, "sites": [["K", "1a", 0, 0, 0], ["K", "2d", "1/3", "2/3", 0.3393], ["Sc", "1b", 0, 0, 0.5], ["U", "2d", "1/3", "2/3", 0.8234], ["O", "3e", 0.5, 0, 0], ["O", "6i", 0.169, 0.831, 0.6685]], "relaxed_in": "r²SCAN", "starting_structure": "a calculated one from the Alexandria database"}, "ground_state": {"method": "r²SCAN", "program": "our DFT code", "energy_above_hull_meV_per_atom": 6, "magnetic_order": "none"}, "run_times": {"this_property": ["Our DFT code, r²SCAN single point with Bader charges (15 atoms, 240 k-points): 40 s on 4 vCPUs (Intel Xeon)."]}}